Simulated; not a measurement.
{"material": "amorphous Y₀.₉La₀.₁O₁.₂₉N₀.₁₄ on SiGe", "family": "amorphous insulators on silicon, germanium and other cubic channels", "design": {"channel": "SiGe", "host": "Y", "guest": "La", "share": 0.1, "nitrogen": 0.1}, "what": "one periodic stack of amorphous Y₀.₉La₀.₁O₁.₂₉N₀.₁₄ and SiGe(001), with two interfaces", "formula": "La5Y43Ge44N8O76Si44", "method": "A stack is periodic, with two abrupt interfaces on SiGe(001), and has no native oxide, interlayer, hydrogen or fixed charge. The insulator has just enough extra anions to take the electrons of the faces' cut bonds. The channel is an unstrained, ordered cell of eight atoms, and not a random alloy. The insulator was melted and quenched between the faces by the learned potential PET-MAD, with every mass set to 25 u, under restraints that keep the channel whole, its back bonds free of anions, the anions apart and the film unpolarised. Then r²SCAN relaxed it for up to about eight steps at one k-point, with the channel's inner planes held, and lined up the two sides by the potentials at their atoms. The insulator's edges are medians over 6 cells of the glass alone, which PET-MAD quenched and r²SCAN relaxed. They are from PBE0 with 1/ε∞ of exact exchange, in one snapshot of PET-MAD's zero-point and 300 K vibrations. The channel's edges are HSE06's at r²SCAN's lattice, with the valence edge raised as spin–orbit coupling raises r²SCAN's. The code is our DFT code, but for the channel's lattice and spin–orbit shift and the glass's ε∞, which are VASP's.", "check_against_measurements": {"summary": "This method failed its check, against internal photoemission from one group on 12 channels and photoemission from seven groups on silicon. Between channels, a change in the insulator's conduction edge over the channel's valence edge was 0.68 eV off (root mean square), where 0.5 was allowed and predicting no change gives 0.70. A change of insulator was 0.69 eV off for electrons, against 0.64, and 0.87 for holes, against 0.92. Without silica, both were about twice as far off as predicting no change. Against internal photoemission, the conduction edges of insulators other than silica lay 0.5 eV too low on silicon, on average, and 0.5 eV too high on germanium. Barriers for holes were 0.7 eV too high on average, and Al₂O₃'s and HfO₂'s on silicon 0.9 to 2.3 eV too high. Nine of the alloy channels weren't compared, SiGe among them. The channel's gap, which the barrier for electrons subtracts, is unchecked, as are the density, the permittivity and the bonds.", "properties": {}}, "caveats": ["The potential feels no long-range field, and it sets where the ions near the interface end up, and so the interface's dipole. Melting eight pairs again in r²SCAN moved their mean barriers by up to 0.7 eV, and the standard errors leave that out.", "A stack has a gap if r²SCAN gives it over 0.3 eV at its one k-point. The others are averaged in, and the mean is unsound if they are the majority.", "By our own rule, a cell is partly crystallised if its cations' strongest Bragg peak is over half a perfect crystal's. Glassy ones have 0.15 to 0.4 of it, and some lie between.", "The hybrid's gaps of these glasses can miss those of real films by about 2 eV either way. Silica's is 9.9 eV against a measured 8.9 (Afanas'ev and Stesmans, 2000)."], "this_stack": {"electron_barrier_ev": 1.745, "hole_barrier_ev": 1.698, "r2scan_gap_at_one_k_point_ev": 0.611}, "mean_of_all_stacks": {"electron_barrier_ev": 1.751, "hole_barrier_ev": 1.691, "percent_with_a_gap": 80.0}, "partly_crystallised": false, "strongest_bragg_peak_of_the_cations": 0.231, "mean_atom_of_the_channel_faces": {"bonds_to_insulator_anions": 2.0, "bonds_to_insulator_cations": 0.0, "bonds_along_the_face": 0.125, "share_with_under_four_bonds": 0.0}, "largest_force_left_ev_angstrom": 0.278, "quench_ps": 13.8, "structure_from_learned_potential": {"lattice_angstrom": [[11.106, 0.0, 0.0], [0.0, 11.106, 0.0], [0.0, 0.0, 32.771]], "sites_fractional": [["Si", 0.024, 0.0157, 0.426], ["Ge", 0.2531, 0.2243, 0.427], ["Si", 0.0845, 0.5148, 0.4461], ["Ge", 0.2213, 0.7672, 0.4268], ["Si", 0.5678, 0.0097, 0.4366], ["Ge", 0.7206, 0.2556, 0.419], ["Si", 0.5575, 0.5532, 0.422], ["Ge", 0.7236, 0.7076, 0.4162], ["Si", 0.1217, 0.3798, 0.3893], ["Ge", 0.3971, 0.1116, 0.382], ["Si", 0.1152, 0.886, 0.3772], ["Ge", 0.3807, 0.6382, 0.3887], ["Si", 0.613, 0.3922, 0.3764], ["Ge", 0.8825, 0.132, 0.3851], ["Si", 0.6265, 0.8805, 0.3814], ["Ge", 0.8941, 0.6047, 0.3828], ["Si", 0.0054, 0.2572, 0.3417], ["Ge", 0.2524, 0.0066, 0.3385], ["Si", 0.9983, 0.7471, 0.3391], ["Ge", 0.2504, 0.5028, 0.3439], ["Si", 0.499, 0.2512, 0.3383], ["Ge", 0.7543, 0.0047, 0.3402], ["Si", 0.5014, 0.7555, 0.3402], ["Ge", 0.7533, 0.5052, 0.337], ["Si", 0.1223, 0.125, 0.2965], ["Ge", 0.3778, 0.375, 0.2965], ["Si", 0.1223, 0.625, 0.2965], ["Ge", 0.3778, 0.875, 0.2965], ["Si", 0.6223, 0.125, 0.2965], ["Ge", 0.8778, 0.375, 0.2965], ["Si", 0.6223, 0.625, 0.2965], ["Ge", 0.8778, 0.875, 0.2965], ["Si", 0.0027, 0.0, 0.2542], ["Ge", 0.2472, 0.25, 0.2542], ["Si", 0.0027, 0.5, 0.2542], ["Ge", 0.2472, 0.75, 0.2542], ["Si", 0.5027, 0.0, 0.2542], ["Ge", 0.7472, 0.25, 0.2542], ["Si", 0.5027, 0.5, 0.2542], ["Ge", 0.7472, 0.75, 0.2542], ["Si", 0.1223, 0.375, 0.2118], ["Ge", 0.3778, 0.125, 0.2118], ["Si", 0.1223, 0.875, 0.2118], ["Ge", 0.3778, 0.625, 0.2118], ["Si", 0.6223, 0.375, 0.2118], ["Ge", 0.8778, 0.125, 0.2118], ["Si", 0.6223, 0.875, 0.2118], ["Ge", 0.8778, 0.625, 0.2118], ["Si", 0.0027, 0.25, 0.1694], ["Ge", 0.2472, 0.0, 0.1694], ["Si", 0.0027, 0.75, 0.1694], ["Ge", 0.2472, 0.5, 0.1694], ["Si", 0.5027, 0.25, 0.1694], ["Ge", 0.7472, 0.0, 0.1694], ["Si", 0.5027, 0.75, 0.1694], ["Ge", 0.7472, 0.5, 0.1694], ["Si", 0.1223, 0.125, 0.1271], ["Ge", 0.3778, 0.375, 0.1271], ["Si", 0.1223, 0.625, 0.1271], ["Ge", 0.3778, 0.875, 0.1271], ["Si", 0.6223, 0.125, 0.1271], ["Ge", 0.8778, 0.375, 0.1271], ["Si", 0.6223, 0.625, 0.1271], ["Ge", 0.8778, 0.875, 0.1271], ["Si", 0.0066, 0.9994, 0.0822], ["Ge", 0.2422, 0.2502, 0.0849], ["Si", 0.003, 0.5016, 0.083], ["Ge", 0.2426, 0.7535, 0.0824], ["Si", 0.5028, 0.0026, 0.083], ["Ge", 0.7511, 0.246, 0.0823], ["Si", 0.5026, 0.4997, 0.087], ["Ge", 0.7464, 0.7571, 0.0838], ["Si", 0.1166, 0.3675, 0.0399], ["Ge", 0.3705, 0.1266, 0.0426], ["Si", 0.1241, 0.8808, 0.0351], ["Ge", 0.3783, 0.6201, 0.0455], ["Si", 0.6179, 0.3775, 0.0438], ["Ge", 0.888, 0.1233, 0.0376], ["Si", 0.6267, 0.8852, 0.0384], ["Ge", 0.8929, 0.6468, 0.0422], ["Si", 0.028, 0.2249, 0.9914], ["Ge", 0.2504, 0.0161, 0.9898], ["Si", 0.9808, 0.7866, 0.9894], ["Ge", 0.2594, 0.4838, 0.0015], ["Si", 0.4708, 0.2726, 0.0034], ["Ge", 0.7817, 0.9861, 0.9905], ["Si", 0.5175, 0.7295, 0.0056], ["Ge", 0.7391, 0.531, 0.0089], ["O", 0.2181, 0.4494, 0.568], ["Y", 0.5263, 0.0261, 0.9272], ["Y", 0.8045, 0.7696, 0.5833], ["O", 0.2454, 0.063, 0.6781], ["O", 0.2642, 0.2877, 0.8827], ["O", 0.2141, 0.4781, 0.464], ["O", 0.2193, 0.8409, 0.4759], ["Y", 0.3918, 0.8631, 0.8502], ["O", 0.0925, 0.6642, 0.4378], ["O", 0.5122, 0.1408, 0.873], ["O", 0.4315, 0.5513, 0.6435], ["O", 0.1299, 0.8619, 0.7792], ["O", 0.7679, 0.7283, 0.8727], ["O", 0.6863, 0.1446, 0.5367], ["O", 0.4345, 0.3469, 0.8116], ["O", 0.6634, 0.7091, 0.701], ["Y", 0.2112, 0.3482, 0.819], ["Y", 0.8045, 0.5922, 0.8243], ["O", 0.9432, 0.5633, 0.8837], ["La", 0.5445, 0.8013, 0.5048], ["O", 0.6933, 0.242, 0.7139], ["Y", 0.5726, 0.248, 0.6601], ["Y", 0.7609, 0.2622, 0.5853], ["O", 0.6229, 0.5251, 0.845], ["O", 0.1952, 0.4239, 0.6953], ["N", 0.5561, 0.8657, 0.8885], ["O", 0.742, 0.3319, 0.4658], ["La", 0.6069, 0.6596, 0.9115], ["O", 0.7752, 0.2639, 0.8877], ["Y", 0.5381, 0.7211, 0.6508], ["O", 0.4291, 0.8782, 0.6268], ["O", 0.6852, 0.406, 0.5429], ["O", 0.9197, 0.3879, 0.7034], ["O", 0.8723, 0.8422, 0.6413], ["Y", 0.0577, 0.4904, 0.7387], ["Y", 0.2671, 0.2394, 0.7056], ["O", 0.3732, 0.3671, 0.9828], ["O", 0.9251, 0.8784, 0.5424], ["Y", 0.2325, 0.5028, 0.6339], ["O", 0.1525, 0.8748, 0.6277], ["O", 0.2168, 0.078, 0.5589], ["O", 0.5603, 0.5274, 0.4712], ["Y", 0.4332, 0.5504, 0.823], ["O", 0.7596, 0.472, 0.7667], ["O", 0.6845, 0.098, 0.6311], ["O", 0.559, 0.4019, 0.9178], ["Y", 0.3478, 0.5718, 0.7175], ["N", 0.9313, 0.0373, 0.749], ["O", 0.8003, 0.4803, 0.9614], ["Y", 0.8986, 0.1178, 0.8967], ["O", 0.5273, 0.9404, 0.8005], ["O", 0.5418, 0.1966, 0.9693], ["O", 0.6737, 0.8908, 0.5517], ["O", 0.4244, 0.7638, 0.7095], ["Y", 0.3517, 0.4371, 0.9118], ["O", 0.1875, 0.7893, 0.8752], ["La", 0.8544, 0.2428, 0.7607], ["O", 0.6713, 0.9508, 0.466], ["O", 0.5966, 0.1579, 0.4406], ["Y", 0.9933, 0.7522, 0.4982], ["O", 0.6271, 0.638, 0.9893], ["Y", 0.5715, 0.2871, 0.505], ["Y", 0.9339, 0.8222, 0.7648], ["Y", 0.4503, 0.1271, 0.8088], ["O", 0.2517, 0.5128, 0.8501], ["O", 0.0596, 0.1297, 0.8566], ["O", 0.5064, 0.558, 0.7577], ["Y", 0.9979, 0.3433, 0.6447], ["Y", 0.5439, 0.029, 0.5859], ["O", 0.9357, 0.3384, 0.5804], ["Y", 0.31, 0.5374, 0.5172], ["O", 0.3839, 0.73, 0.8037], ["O", 0.7622, 0.7103, 0.4708], ["O", 0.1402, 0.098, 0.4426], ["O", 0.2574, 0.1839, 0.771], ["Y", 0.5799, 0.3656, 0.7565], ["O", 0.7397, 0.7656, 0.7893], ["Y", 0.5549, 0.4833, 0.5888], ["Y", 0.1752, 0.692, 0.8151], ["Y", 0.221, 0.1086, 0.8941], ["O", 0.9589, 0.2811, 0.9515], ["O", 0.4124, 0.6829, 0.5438], ["N", 0.4789, 0.2179, 0.5962], ["Y", 0.3046, 0.2635, 0.5691], ["O", 0.9562, 0.9485, 0.463], ["O", 0.042, 0.7111, 0.9512], ["Y", 0.9569, 0.7729, 0.8858], ["O", 0.7394, 0.0788, 0.9467], ["La", 0.8307, 0.0205, 0.677], ["O", 0.9566, 0.1424, 0.6418], ["O", 0.4187, 0.9417, 0.5382], ["La", 0.269, 0.8195, 0.569], ["N", 0.0349, 0.5473, 0.6262], ["O", 0.4447, 0.9623, 0.4574], ["O", 0.4083, 0.6324, 0.8928], ["Y", 0.7074, 0.3014, 0.9484], ["O", 0.976, 0.5041, 0.4793], ["N", 0.9516, 0.6639, 0.721], ["Y", 0.2934, 0.8727, 0.6768], ["O", 0.4427, 0.319, 0.7077], ["O", 0.8736, 0.6289, 0.5407], ["O", 0.4351, 0.3974, 0.5364], ["Y", 0.775, 0.5164, 0.4938], ["Y", 0.6095, 0.3189, 0.8575], ["O", 0.1912, 0.275, 0.6294], ["O", 0.6455, 0.2257, 0.7986], ["Y", 0.2867, 0.0268, 0.4941], ["Y", 0.8012, 0.9975, 0.5114], ["O", 0.8732, 0.9525, 0.8655], ["Y", 0.1316, 0.0752, 0.6219], ["O", 0.2941, 0.032, 0.8381], ["N", 0.8836, 0.88, 0.9664], ["O", 0.2208, 0.6769, 0.675], ["Y", 0.9976, 0.4988, 0.938], ["O", 0.036, 0.3512, 0.7856], ["O", 0.1395, 0.6713, 0.5357], ["O", 0.6777, 0.3846, 0.6307], ["O", 0.9766, 0.706, 0.8189], ["O", 0.1288, 0.1315, 0.971], ["Y", 0.0297, 0.7212, 0.6592], ["Y", 0.0228, 0.5083, 0.5599], ["Y", 0.2677, 0.7289, 0.9325], ["Y", 0.789, 0.5572, 0.7078], ["N", 0.2111, 0.5307, 0.9512], ["O", 0.3235, 0.2187, 0.4772], ["O", 0.6439, 0.6576, 0.5991], ["O", 0.2285, 0.5446, 0.7697], ["Y", 0.556, 0.7606, 0.7587], ["Y", 0.1158, 0.0498, 0.7934], ["O", 0.4455, 0.7614, 0.9649], ["Y", 0.6978, 0.8941, 0.8418], ["N", 0.316, 0.98, 0.9408]]}, "structure_after_r2scan": {"lattice_angstrom": [[11.106, 0.0, 0.0], [0.0, 11.106, 0.0], [0.0, 0.0, 32.771]], "sites_fractional": [["Si", 0.0291, 0.0111, 0.4268], ["Ge", 0.2536, 0.2174, 0.4309], ["Si", 0.1046, 0.5048, 0.4483], ["Ge", 0.2223, 0.7587, 0.4258], ["Si", 0.5826, 0.0095, 0.44], ["Ge", 0.7323, 0.2555, 0.4158], ["Si", 0.5371, 0.5253, 0.4209], ["Ge", 0.6977, 0.6855, 0.4184], ["Si", 0.1227, 0.3761, 0.3879], ["Ge", 0.3892, 0.1127, 0.3816], ["Si", 0.1149, 0.8793, 0.3781], ["Ge", 0.3761, 0.6315, 0.3874], ["Si", 0.6145, 0.3821, 0.3742], ["Ge", 0.8867, 0.1255, 0.3857], ["Si", 0.621, 0.8755, 0.3826], ["Ge", 0.8836, 0.6081, 0.3846], ["Si", 0.0042, 0.2536, 0.3415], ["Ge", 0.2491, 0.0011, 0.3386], ["Si", 0.9954, 0.7443, 0.3397], ["Ge", 0.2476, 0.5002, 0.3429], ["Si", 0.4967, 0.2462, 0.3376], ["Ge", 0.7522, 0.0001, 0.3412], ["Si", 0.4979, 0.7523, 0.3402], ["Ge", 0.7518, 0.5038, 0.3368], ["Si", 0.1223, 0.125, 0.2965], ["Ge", 0.3778, 0.375, 0.2965], ["Si", 0.1223, 0.625, 0.2965], ["Ge", 0.3778, 0.875, 0.2965], ["Si", 0.6223, 0.125, 0.2965], ["Ge", 0.8778, 0.375, 0.2965], ["Si", 0.6223, 0.625, 0.2965], ["Ge", 0.8778, 0.875, 0.2965], ["Si", 0.0027, 0.0, 0.2542], ["Ge", 0.2472, 0.25, 0.2542], ["Si", 0.0027, 0.5, 0.2542], ["Ge", 0.2472, 0.75, 0.2542], ["Si", 0.5027, 0.0, 0.2542], ["Ge", 0.7472, 0.25, 0.2542], ["Si", 0.5027, 0.5, 0.2542], ["Ge", 0.7472, 0.75, 0.2542], ["Si", 0.1223, 0.375, 0.2118], ["Ge", 0.3778, 0.125, 0.2118], ["Si", 0.1223, 0.875, 0.2118], ["Ge", 0.3778, 0.625, 0.2118], ["Si", 0.6223, 0.375, 0.2118], ["Ge", 0.8778, 0.125, 0.2118], ["Si", 0.6223, 0.875, 0.2118], ["Ge", 0.8778, 0.625, 0.2118], ["Si", 0.0027, 0.25, 0.1694], ["Ge", 0.2472, 0.0, 0.1694], ["Si", 0.0027, 0.75, 0.1694], ["Ge", 0.2472, 0.5, 0.1694], ["Si", 0.5027, 0.25, 0.1694], ["Ge", 0.7472, 0.0, 0.1694], ["Si", 0.5027, 0.75, 0.1694], ["Ge", 0.7472, 0.5, 0.1694], ["Si", 0.1223, 0.125, 0.1271], ["Ge", 0.3778, 0.375, 0.1271], ["Si", 0.1223, 0.625, 0.1271], ["Ge", 0.3778, 0.875, 0.1271], ["Si", 0.6223, 0.125, 0.1271], ["Ge", 0.8778, 0.375, 0.1271], ["Si", 0.6223, 0.625, 0.1271], ["Ge", 0.8778, 0.875, 0.1271], ["Si", 0.008, 0.997, 0.0829], ["Ge", 0.2445, 0.248, 0.0858], ["Si", 0.0037, 0.5002, 0.0835], ["Ge", 0.245, 0.7508, 0.0831], ["Si", 0.5041, 0.0005, 0.0835], ["Ge", 0.7515, 0.2453, 0.0833], ["Si", 0.5031, 0.4981, 0.0874], ["Ge", 0.7486, 0.7544, 0.084], ["Si", 0.1188, 0.3653, 0.0413], ["Ge", 0.3712, 0.1229, 0.0438], ["Si", 0.127, 0.8767, 0.0362], ["Ge", 0.3785, 0.617, 0.0455], ["Si", 0.6185, 0.3739, 0.0446], ["Ge", 0.8862, 0.1205, 0.0394], ["Si", 0.6275, 0.8814, 0.0389], ["Ge", 0.8941, 0.6423, 0.042], ["Si", 0.0278, 0.221, 0.9946], ["Ge", 0.2505, 0.0137, 0.9914], ["Si", 0.986, 0.781, 0.991], ["Ge", 0.2633, 0.4755, 0.002], ["Si", 0.4748, 0.2651, 0.0047], ["Ge", 0.7857, 0.9792, 0.9925], ["Si", 0.5195, 0.7255, 0.0065], ["Ge", 0.7402, 0.5242, 0.0101], ["O", 0.2437, 0.4417, 0.5681], ["Y", 0.5322, 0.014, 0.9287], ["Y", 0.8303, 0.7709, 0.5836], ["O", 0.2516, 0.0433, 0.6824], ["O", 0.2699, 0.2742, 0.8811], ["O", 0.2408, 0.4764, 0.4606], ["O", 0.2246, 0.8408, 0.4735], ["Y", 0.4024, 0.8532, 0.8501], ["O", 0.0978, 0.6548, 0.4416], ["O", 0.5168, 0.1264, 0.8742], ["O", 0.4475, 0.5556, 0.6377], ["O", 0.144, 0.8495, 0.78], ["O", 0.778, 0.7153, 0.8757], ["O", 0.704, 0.1562, 0.5323], ["O", 0.4494, 0.3358, 0.8134], ["O", 0.6859, 0.6948, 0.7059], ["Y", 0.2309, 0.3377, 0.8171], ["Y", 0.8186, 0.5779, 0.8278], ["O", 0.9519, 0.5503, 0.8857], ["La", 0.562, 0.804, 0.5077], ["O", 0.7092, 0.2362, 0.7153], ["Y", 0.591, 0.2479, 0.6607], ["Y", 0.7755, 0.2655, 0.5822], ["O", 0.6366, 0.5103, 0.8477], ["O", 0.2181, 0.4093, 0.6971], ["N", 0.5626, 0.8522, 0.89], ["O", 0.7572, 0.3438, 0.46], ["La", 0.6154, 0.645, 0.9134], ["O", 0.7821, 0.2476, 0.8899], ["Y", 0.5644, 0.7101, 0.6559], ["O", 0.4548, 0.8642, 0.6334], ["O", 0.7069, 0.417, 0.5386], ["O", 0.9354, 0.377, 0.7027], ["O", 0.8959, 0.8337, 0.6429], ["Y", 0.0767, 0.4715, 0.7388], ["Y", 0.2937, 0.2254, 0.7023], ["O", 0.3767, 0.3586, 0.984], ["O", 0.948, 0.8889, 0.5454], ["Y", 0.2525, 0.4881, 0.6356], ["O", 0.1793, 0.8562, 0.6296], ["O", 0.224, 0.0809, 0.5589], ["O", 0.5165, 0.4761, 0.4672], ["Y", 0.4472, 0.5382, 0.826], ["O", 0.7801, 0.4551, 0.7708], ["O", 0.7059, 0.1017, 0.6293], ["O", 0.5632, 0.385, 0.9189], ["Y", 0.3668, 0.5506, 0.7204], ["N", 0.9431, 0.0222, 0.7493], ["O", 0.7983, 0.4743, 0.9622], ["Y", 0.9089, 0.1045, 0.8995], ["O", 0.5403, 0.9264, 0.8015], ["O", 0.5471, 0.1867, 0.9715], ["O", 0.6937, 0.8929, 0.5529], ["O", 0.4442, 0.7453, 0.712], ["Y", 0.3553, 0.4216, 0.9122], ["O", 0.2026, 0.7769, 0.8759], ["La", 0.8676, 0.2277, 0.7628], ["O", 0.693, 0.9502, 0.4658], ["O", 0.61, 0.1571, 0.4395], ["Y", 0.0378, 0.7697, 0.5038], ["O", 0.6291, 0.6331, 0.9912], ["Y", 0.5927, 0.2943, 0.4992], ["Y", 0.9461, 0.8082, 0.7665], ["Y", 0.4636, 0.114, 0.8083], ["O", 0.2638, 0.5007, 0.8512], ["O", 0.0665, 0.1055, 0.8575], ["O", 0.5246, 0.5457, 0.7613], ["Y", 0.0135, 0.3316, 0.6437], ["Y", 0.5487, 0.0116, 0.5954], ["O", 0.9507, 0.3391, 0.5798], ["Y", 0.3489, 0.5058, 0.5143], ["O", 0.3964, 0.7155, 0.8055], ["O", 0.7238, 0.6849, 0.4735], ["O", 0.1437, 0.0935, 0.4443], ["O", 0.2827, 0.1718, 0.769], ["Y", 0.5967, 0.3553, 0.7591], ["O", 0.7543, 0.7506, 0.7926], ["Y", 0.5762, 0.502, 0.5844], ["Y", 0.187, 0.6783, 0.816], ["Y", 0.2321, 0.0942, 0.8921], ["O", 0.9585, 0.2775, 0.9549], ["O", 0.4559, 0.6466, 0.5435], ["N", 0.4589, 0.175, 0.6142], ["Y", 0.3214, 0.25, 0.5747], ["O", 0.9666, 0.9439, 0.4649], ["O", 0.0464, 0.7046, 0.9529], ["Y", 0.9666, 0.7624, 0.8872], ["O", 0.7428, 0.0695, 0.9485], ["La", 0.8514, 0.0165, 0.6765], ["O", 0.9816, 0.1312, 0.6418], ["O", 0.4207, 0.9195, 0.5454], ["La", 0.3092, 0.774, 0.579], ["N", 0.0594, 0.5391, 0.6262], ["O", 0.4635, 0.9712, 0.465], ["O", 0.4182, 0.6133, 0.8958], ["Y", 0.7132, 0.2897, 0.95], ["O", 0.0066, 0.4729, 0.4829], ["N", 0.9726, 0.6483, 0.7238], ["Y", 0.3093, 0.8565, 0.6824], ["O", 0.4621, 0.3268, 0.7088], ["O", 0.9087, 0.6377, 0.5373], ["O", 0.4634, 0.3673, 0.5427], ["Y", 0.8124, 0.5141, 0.4934], ["Y", 0.6177, 0.3032, 0.8592], ["O", 0.203, 0.2664, 0.6319], ["O", 0.6566, 0.2097, 0.8002], ["Y", 0.294, 0.0176, 0.4995], ["Y", 0.8172, 0.0012, 0.5132], ["O", 0.8783, 0.9392, 0.87], ["Y", 0.1538, 0.0565, 0.6231], ["O", 0.3044, 0.0203, 0.8363], ["N", 0.8904, 0.8768, 0.9687], ["O", 0.2394, 0.6609, 0.6784], ["Y", 0.0011, 0.4905, 0.9409], ["O", 0.0554, 0.3283, 0.7846], ["O", 0.1728, 0.6687, 0.538], ["O", 0.6808, 0.3811, 0.625], ["O", 0.9892, 0.6978, 0.8221], ["O", 0.1267, 0.1263, 0.9748], ["Y", 0.0497, 0.7075, 0.6616], ["Y", 0.0519, 0.5047, 0.5597], ["Y", 0.2775, 0.7138, 0.933], ["Y", 0.81, 0.5432, 0.7125], ["N", 0.2144, 0.5192, 0.9517], ["O", 0.324, 0.2124, 0.4797], ["O", 0.6718, 0.6653, 0.6018], ["O", 0.2449, 0.5253, 0.7718], ["Y", 0.572, 0.7461, 0.762], ["Y", 0.132, 0.0391, 0.7915], ["O", 0.4502, 0.7584, 0.9654], ["Y", 0.708, 0.8801, 0.8444], ["N", 0.3202, 0.9795, 0.9434]]}, "definitions": "The barrier for holes is the channel's valence edge less the insulator's, and that for electrons is the insulator's conduction edge less the channel's. By our own rule, the glass's valence edge passes over one filled level for every 20 anions, which in oxides usually puts it 0.2 to 0.7 eV under the highest, and with nitrogen can put it further. Its conduction edge passes over up to as many empty levels that are spread over fewer than ten atoms.", "run_times": ["r²SCAN and HSE06 on the channel's crystal in our DFT code (8 atoms): 40 s on 16 vCPUs (AMD EPYC).", "melt, quench and vibrations of the glass with PET-MAD, 6 runs (97 atoms): 1,808 to 3,232 s each on 4 vCPUs (AMD EPYC).", "r²SCAN relaxation of the glass in our DFT code, 6 runs (97 atoms): 162 to 322 s each on 16 vCPUs (AMD EPYC, Intel Xeon).", "levels of the glass in our DFT code, once with HSE06 and twice with dielectric-dependent PBE0, 6 runs (97 atoms): 227 to 491 s each on 16 vCPUs (AMD EPYC, Intel Xeon).", "melt and quench of the insulator on the channel with PET-MAD, 10 runs (220 atoms): 570 to 2,339 s each on 16 vCPUs (AMD EPYC, Intel Xeon).", "r²SCAN relaxation of the stack in our DFT code, 10 runs (220 atoms): 205 to 531 s each on 16 vCPUs (AMD EPYC, Intel Xeon)."]}